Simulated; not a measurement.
{"formula": "Ba2Mn3As2O2", "space_group": "I4/mmm", "property": "surface energy and work function", "of": {"face": "(1 1 0)", "terminations": ["half a plane of Ba2MnAs2, with Mn2O1.5 (out of Mn2O2) at 1.49 Å and Ba2MnAs2 at 2.98 Å beneath it as cut", "0.5 O (out of Mn2O2), with half a plane of Ba2MnAs2 at 1.49 Å and Mn2O2 at 2.98 Å beneath it as cut"]}, "method": {"name": "r²SCAN on a slab", "program": "dft"}, "notes": ["Those differ slightly, which adds to the error of any difference between the runs, and can by itself fail a check.", "The cut isn't flat, but goes round some atoms.", "The slab's two sides differ, so its energy and stress are their means, and any pair of numbers is in the order of the terminations.", "The slab is bare and stoichiometric. A learned potential (PET-OMat) chose its cut and starting positions, from which r²SCAN relaxed it, with its middle held.", "The remaining notes are on the crystal's structure and ground state.", "r²SCAN can give a metal moments that are too large, or that the real one lacks, and can choose the wrong order.", "r²SCAN's large moments on Mn made several metals' volumes over 5% too large in our tests."], "caution": "Some of these results are doubtful; see the notes after them.", "values": {"mean_surface_energy_J_per_m2": null, "work_function_eV": null}, "structure": {"cell": {"a": 4.213, "c": 19.961}, "sites": [["Ba", "4e", 0, 0, 0.411], ["Mn", "2a", 0, 0, 0], ["Mn", "4d", 0, 0.5, 0.25], ["As", "4e", 0, 0, 0.1766], ["O", "4c", 0, 0.5, 0]], "relaxed_in": "r²SCAN", "starting_structure": "a calculated one from the Materials Project", "slab": {"atoms": 72, "thickness_A": 11.9, "surface_cell": {"a": 5.96, "b": 19.96, "gamma": 90.0}}}, "ground_state": {"method": "r²SCAN", "program": "dft", "energy_above_hull_meV_per_atom": 0, "magnetic_order": "antiferromagnetic"}, "notes_on_the_results": {"notes": ["The slab, or the cell that it's set against, may not have kept the crystal's state of spins and orbitals. So its figures are unreliable, and none is given as a value.", "The cut breaks 6.7 Ba–As (3.45 Å), 6.7 Ba–O (2.75 to 2.76 Å), 6.7 Mn–As (2.56 to 2.57 Å), 3.4 Mn–Mn (2.98 Å) and 3.4 Mn–O (2.10 to 2.11 Å) bonds per nm², for the two new faces together.", "The remaining notes are on the crystal's structure and ground state.", "In its magnetic order, a distortion shifts atoms by up to 0.01 Å, which is averaged out in the structure that is given."], "on_the_method": {"known_error": "None applies, since it gives no value."}}, "run_times": {"this_property": ["The learned potential PET-OMat, first guess at the structure, which DFT may not use (18 atoms): 11 s on 4 vCPUs (AMD EPYC).", "The learned potential PET-OMat, screening and relaxations of candidate slabs, 5 runs: from 47 s (at most 96 atoms, 1 face) to 1.8 min (at most 96 atoms, 12 faces) on 16 vCPUs, summing to 5.1 min.", "r²SCAN relaxation in a fixed cell, 2 runs (spin-polarised, cell with vacuum, 6 steps): 65 s (18 atoms, 81 k-points) and 12 min (72 atoms, 14 k-points) on 16 vCPUs (AMD EPYC).", "r²SCAN relaxation in a fixed cell, 2 runs (72 atoms, 14 k-points, spin-polarised, cell with vacuum, 7 steps): 6.2 to 7.9 min each on 32 vCPUs (AMD EPYC).", "r²SCAN single point, 6 runs (spin-polarised): from 50 s (18 atoms, 676 k-points) to 13 min (72 atoms, 30 k-points, cell with vacuum) on 16 vCPUs (AMD EPYC), summing to 20 min.", "r²SCAN single point, 2 runs (72 atoms, 30 k-points, spin-polarised, cell with vacuum): 5.9 to 10 min each on 32 vCPUs (AMD EPYC).", "r²SCAN relaxation in a fixed cell (36 atoms, 49 k-points, spin-polarised, cell with vacuum, 6 steps): 37 min on 16 vCPUs (AMD EPYC).", "r²SCAN single point (36 atoms, 100 k-points, spin-polarised, cell with vacuum): 23 min on 16 vCPUs (AMD EPYC).", "Together these used 42 vCPU-hours.", "These runs were for 5 cuts of its faces together."]}}